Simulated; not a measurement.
{"formula": "CuZnP", "space_group": "C2", "property": "plasma frequency and Fermi velocity", "method": {"name": "r²SCAN", "program": "The DFT code and BoltzTraP2 26.3.1", "known_error": "In our tests on 28 metals, its plasma frequencies missed the measured ones by 13% in the median and were mostly too high, most of all in the magnets Fe and FeSn, at 1.7 and 2.6 times the measured."}, "caution": "Some of these results are doubtful; see the notes after them.", "values": {"plasma_frequency_eV": null, "rms_fermi_velocity_1e5_m_per_s": null, "resistivity_times_mean_free_path_1e-16_ohm_m2": null}, "structure": {"cell": {"a": 6.956, "b": 4.155, "c": 6.909, "beta": 110.96}, "sites": [["Cu", "4c", 0.1323, 0, 0.4102], ["Zn", "4c", 0.105, 0.3925, 0.8569], ["P", "4c", 0.2277, 0.8659, 0.7564]], "relaxed_in": "r²SCAN", "starting_structure": "a calculated one from the Alexandria database"}, "ground_state": {"method": "r²SCAN", "program": "dft", "energy_above_hull_meV_per_atom": 70, "magnetic_order": "none"}, "notes_on_the_results": {"notes": ["BoltzTraP2 interpolated the bands from 1668 irreducible k-points. The sums over the Fermi surface are at 300 K, without spin–orbit coupling. The plasma frequency is Drude's, unscreened. All electrons are taken to have one mean free path λ, which isn't calculated. Correlations that make electrons heavier are left out. The figures below failed a check, so they are only a guide, and aren't given as values.", "The plasma frequency is 0.60 eV along b, 0.58 at 2° from [101] and 0.37 along [10−1], with a root mean square of 0.53. The root-mean-square velocity is 3.22 × 10⁵ m/s. On their own k-mesh, these sums have 0.016 states per eV and atom at the Fermi level.", "The resistivity times λ is 499 × 10⁻¹⁶ Ω m² at 2° from [101], 501 along b and 1000 along [10−1], with a harmonic mean of 600. A product of over 999 isn't given as a value, since it is only rough, and the k-mesh's noise can make it far too low.", "With under 0.02 states per eV and atom at the Fermi level the sums are unsure, since the k-meshes may miss or misjudge such small pockets of carriers.", "The remaining notes are on the crystal's structure and ground state.", "Started from a learned potential's guess instead, DFT relaxes the crystal into another form, with space group R-3m and 14.89 Å³ per atom, which is 4 meV per atom lower.", "The ground state's bands, in r²SCAN, touch or overlap only slightly, and that functional can close a real gap."]}, "run_times": {"this_property": ["r²SCAN single point with band energies (6 atoms, 500 k-points, bands at 213 k-points): 49 s on 4 vCPUs (Intel Xeon).", "r²SCAN single point with band energies, 4 runs (6 atoms, 500 k-points): from 6 s (bands at 320 k-points) to 22 s (bands at 1,668 k-points) on 16 vCPUs, summing to 66 s.", "BoltzTraP2, band interpolation and Boltzmann transport, 3 runs (6 atoms, 2 bands): from 4 s (213 irreducible k-points) to 11 s (1,668 irreducible k-points) on 4 vCPUs (AMD EPYC), summing to 21 s.", "Together these used 22 vCPU-minutes."]}}